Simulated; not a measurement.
{"formula": "InRu2O6", "space_group": "P-3m1", "property": "surface energy and work function", "of": {"face": "(2 0 -2 1)", "termination": "4 O, with Ru2O2 at 0.18 Å beneath it as cut"}, "method": {"name": "r²SCAN on a slab", "program": "dft", "known_error": "In our r²SCAN tests on four faces of Fe and Ni, work functions were 0.25 to 1.0 eV too low, and Fe's mean surface energy matched measurement; other magnets' are untested."}, "notes": ["The slab was started in the crystal's magnetic order, and no other was tried at the face.", "The surface stress is rough: in our test on one face of a metal, it went from 0.8 to 1.9 N/m with the mesh and the thickness.", "The moments are sizes, for each element's outermost atoms, however deep those lie. Each is within a sphere whose radius is about 0.4 of its atom's shortest bond, so a change in that bond at the face changes the value by that alone.", "The cut breaks 7.4 Ru–O (1.98 to 1.99 Å) and 5.5 In–O (2.14 to 2.16 Å) bonds per nm², for the two new faces together.", "The slab is bare and stoichiometric. A learned potential (PET-OMat) chose its cut and starting positions, from which r²SCAN relaxed it. A reconstruction may have been missed, and no other thickness was tried.", "The remaining notes are on the crystal's structure and ground state.", "Without a U, r²SCAN can turn an insulating oxide or halide with moments into a metal.", "r²SCAN can give a metal moments that are too large, or that the real one lacks, and can choose the wrong order."], "caution": "The crystal's structure or ground state is in some doubt; see the notes after the results.", "structure": {"cell": {"a": 8.752, "c": 4.908}, "sites": [["In", "1a", 0, 0, 0], ["In", "2d", "1/3", "2/3", 0.4813], ["Ru", "6g", 0.3581, 0, 0], ["O", "6i", 0.127, 0.873, 0.8086], ["O", "6i", 0.2228, 0.7772, 0.2052], ["O", "6i", 0.4492, 0.5508, 0.7385]], "relaxed_in": "r²SCAN", "starting_structure": "a calculated one from the Alexandria database", "slab": {"atoms": 108, "thickness_A": 12.0, "surface_cell": {"a": 8.75, "b": 13.15, "gamma": 70.6}}}, "values": {"surface_energy_J_per_m2": 1.08, "work_function_eV": 5.47, "tensile_surface_stress_averaged_over_directions_N_per_m": 0.5, "outer_atoms_move_out_from_slab_middle_A": {"O": -0.07}, "moment_within_spheres_of_topmost_atoms_μB": {"Ru": 0.81}, "their_moment_within_spheres_in_the_crystal_μB": {"Ru": 0.64}}, "ground_state": {"method": "r²SCAN", "program": "dft", "energy_above_hull_meV_per_atom": 78, "magnetic_order": "antiferromagnetic"}, "notes_on_the_results": {"notes": ["The remaining notes are on the crystal's structure and ground state.", "The ground state leaves out spin–orbit coupling, which is strong on Ru, and can change or remove the moments, and with them the order and any gap."]}, "run_times": {"this_property": ["The learned potential PET-OMat, first guess at the structure, which DFT may not use (54 atoms): 9 s on 4 vCPUs (Intel Xeon).", "The learned potential PET-OMat, screening and relaxations of candidate slabs, 6 runs: from 11 s (at most 96 atoms) to 6.7 min (at most 155 atoms, 4 faces) on 16 vCPUs (AMD EPYC), summing to 15 min.", "r²SCAN relaxation in a fixed cell, 4 runs (108 atoms, spin-polarised, cell with vacuum): from 1.9 min (25 k-points, 6 steps) to 10 min (20 k-points, 11 steps) on 16 vCPUs (AMD EPYC), summing to 21 min.", "r²SCAN single point, 7 runs (spin-polarised): from 49 s (54 atoms, 7×7×7 k-mesh) to 8.7 min (108 atoms, 42 k-points, cell with vacuum) on 16 vCPUs (AMD EPYC), summing to 30 min.", "Together these used 18 vCPU-hours.", "These runs were for 4 cuts of its faces together."]}}